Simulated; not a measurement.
{"formula": "AcMgPtZn2", "space_group": "Imm2", "property": "Bader charges", "method": {"name": "r²SCAN, with Bader's analysis of the density", "program": "our DFT code", "known_error": "In our tests on over 100 crystals, our DFT code's and VASP's mean charges of an element differed by 0.01 e in the median, and by about 0.3 e at most, in perchlorates, where our DFT code's match a calculation with all the electrons."}, "notes": ["Sites are numbered by element in the order of the structure's list, and are given only where an element's atoms differ by 0.05 e or more.", "A Bader charge is not an oxidation state: in a salt it's usually smaller, and in an alloy it also counts how the atoms share the space.", "Our own script averages the atoms' charges, and gives any maximum of the density on a bond between two like atoms of a non-metal or metalloid to those atoms.", "Electrons between the atoms, as in an electride, count as an atom's unless the density has a maximum there.", "The values leave out spin–orbit coupling."], "values": {"mean_charges_e": {"Ac": 1.66, "Mg": 1.47, "Pt": -1.94, "Zn": -0.6}, "charges_of_unlike_sites_e": {"Zn1": -0.91, "Zn2": -0.28}, "mean_basin_volumes_Å3": {"Ac": 25.6, "Mg": 7.1, "Pt": 30.7, "Zn": 22.2}}, "structure": {"cell": {"a": 4.181, "b": 4.272, "c": 12.07}, "sites": [["Ac", "2a", 0, 0, 0], ["Mg", "2b", 0, 0.5, 0.2407], ["Pt", "2a", 0, 0, 0.6], ["Zn", "2a", 0, 0, 0.3814], ["Zn", "2b", 0, 0.5, 0.7423]], "relaxed_in": "r²SCAN", "starting_structure": "a calculated one from the Alexandria database"}, "ground_state": {"method": "r²SCAN", "program": "our DFT code", "energy_above_hull_meV_per_atom": 40, "magnetic_order": "none"}, "run_times": {"this_property": ["Our DFT code, r²SCAN single point with Bader charges (5 atoms, 768 k-points): 49 s on 4 vCPUs (AMD EPYC)."]}}